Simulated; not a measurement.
{"reaction": "WCl5Br → WCl5 + Br", "what": "Loss of Br from bromopentachlorotungsten as a radical, in the gas", "about": "Each species is calculated as one uncharged molecule in vacuum, in its lowest form found, whatever its form in a real solid, liquid or vapour. Molecules are chosen to fill series, and some have never been made.", "series": ["Loss of X from WCl5X as a radical, in the gas", "Loss of Br from WBrZ5 as a radical, in the gas"], "method": {"program": "The DFT code, in Gaussian basis sets, with all electrons and scalar relativity (X2C).", "structures": "Shapes, conformers and spins were searched with the learned potential OrbMol-v2. The lowest few of each spin were then relaxed in PBE0-D3(BJ), which also gave the harmonic vibrations. That used x2c-TZVPPall on C and H, and the energies' basis on other atoms.", "energies": "Single points on those structures, each with a search for lower electronic states, in x2c-TZVPPall (quadruple zeta from K on) with added diffuse functions, and with no counterpoise correction. Open shells are unrestricted, and so is a singlet where that lowers it. Each species has the spin that is lowest in ωB97M-V, which is the main method. ωB97M(2) is a double hybrid. Its second-order term can fail badly for a partly filled d shell, above all in the first row.", "CCSD(T)": "On restricted Hartree–Fock orbitals, in x2c-TZVPPall, plus MP2's change on going to x2c-QZVPPall with added diffuse functions. Hf to Hg instead have cc-pwCVTZ-PP and cc-pwCVQZ-PP, with core potentials. The valence is correlated, with any shells just under it, and the rest is frozen. It isn't extrapolated to a complete basis.", "thermal_terms": "An ideal gas at 1 bar, of rigid rotors with PBE0-D3(BJ)'s unscaled harmonic vibrations. The entropy of modes under about 100 cm⁻¹ is damped by Grimme's formula. Only one conformer counts, so entropies and free energies of floppy molecules are rough. All the methods share these terms, and the spin–orbit shift.", "charges_and_bond_orders": "Intrinsic charges and spin populations come from the DFT code's own form of intrinsic atomic orbitals, and bond orders are Wiberg–Mayer indices in similar orbitals.", "spin_orbit_coupling": "Its shift is that of self-consistent two-component PBE0, in a triple-zeta basis with spin–orbit core potentials on heavy atoms. A light degenerate radical has its first-order lowering instead, and a free F, Cl or Br atom has its hydride's shift plus that lowering (an atom's from the DFT code's built-in PBE atom)."}, "check_against_measurements": "On 30 measured transition metals' bond enthalpies (nearly all to F, Cl or methyl, and none of them to Zr or Hf), ωB97M-V is off by a mean of 18 kJ/mol (4.8%), and passes the marks that were set beforehand. Its changes between like molecules are 23% off, and 47 of the 49 clear ones have the right sign. The other methods' mean errors are PBE0-D3(BJ) 3.7%, r²SCAN-D4 6.2%, ωB97M(2) 5.3%, CCSD(T) 3.8% on 25. CCSD(T)'s leaves out 1 case with a free Cu atom or opposed spins, withheld by a rule made after this check showed that such values can be far off.", "check_of_the_search": "Of 139 random reactions that were searched again, with 2.5 times the effort and other random starts, 0 of 263 species and 2 of 32 saddles came out over 4 kJ/mol lower. The largest fall in a barrier was 41 kJ/mol (13%). The reaction enthalpies moved by a mean of 0.1 kJ/mol (0.04%). That leaves out 1 whose repeat hadn't ended.", "doubts": ["WCl5 has a degenerate ground state, whose spin–orbit lowering (about 13 kJ/mol to first order) is treated only roughly, and may be missed in part or wholly. Every method shares that error.", "Some of these results are doubtful; see the notes after them."], "products_less_reactants": {"enthalpy_at_298_K_kJ_per_mol": {"ωB97M-V": 105.1, "PBE0-D3(BJ)": 148.1, "r²SCAN-D4": 174.7, "ωB97M(2)": 143.0, "CCSD(T)": 135.4}, "agreement": "The 5 values agree on its sign. They span 70 kJ/mol, or 66% of ωB97M-V's.", "its_parts_kJ_per_mol": {"ωB97M-V electronic energy": 130.6, "spin–orbit shift": -24.0, "PBE0-D3(BJ) zero-point energy": -3.1, "heating to 298 K": 1.6}, "PBE0-D3(BJ)_entropy_at_298_K_J_per_mol_K": 143, "ωB97M-V_Gibbs_energy_at_1_bar_kJ_per_mol": {"298 K": 63, "500 K": 34, "700 K": 6}, "D3(BJ)_dispersion's_part_of_PBE0's_value_kJ_per_mol": 14.1}, "the_broken_bond_in_PBE0-D3(BJ)": {"ligand": "Br", "distances_Å": {"W–Br": 2.439}, "bond_order": 0.98, "relaxed_force_constant_N_per_m": 184, "ligand's_intrinsic_charge_e": -0.17, "ligand's_Bader_charge_e": -0.36, "electronic_energy_to_part_the_unrelaxed_fragments_kJ_per_mol": 271, "their_relaxation_afterwards_kJ_per_mol": {"the rest": -97, "the ligand": 0}}, "ceilings_on_the_rate": {"method": "A rough ceiling, as no path was searched: the equilibrium constant, times the rate at which the two products would rejoin if every collision of hard spheres 5 Å across did so, and at most kT/h. A barrier to rejoining, a change of spin or the need to line up makes the real rate lower, perhaps by powers of ten. It's the forward rate alone, in the high-pressure limit, so a small molecule at a reactor's pressure can be far slower, and a surface far faster. The rates aren't checked against measurements, and an error of 10 kJ/mol changes one 8-fold at 300 °C. The methods share their entropies, whose error can be tenfold too, and isn't in the spread.", "200 °C": {"log10_of_the_rate_per_s": {"ωB97M-V": 5.5, "PBE0-D3(BJ)": 0.8, "r²SCAN-D4": -2.2, "ωB97M(2)": 1.3, "CCSD(T)": 2.2}, "spread_across_methods_in_powers_of_ten": 7.7, "in_ωB97M-V": {"set_by": "the products' parting", "ΔH_kJ_per_mol": 105, "log10_of_the_prefactor_of_exp(−ΔH/RT)_per_s": 17.1}}, "300 °C": {"log10_of_the_rate_per_s": {"ωB97M-V": 7.5, "PBE0-D3(BJ)": 3.6, "r²SCAN-D4": 1.2, "ωB97M(2)": 4.0, "CCSD(T)": 4.7}, "spread_across_methods_in_powers_of_ten": 6.3, "in_ωB97M-V": {"set_by": "the products' parting", "ΔH_kJ_per_mol": 104, "log10_of_the_prefactor_of_exp(−ΔH/RT)_per_s": 17.0}}, "400 °C": {"log10_of_the_rate_per_s": {"ωB97M-V": 8.9, "PBE0-D3(BJ)": 5.5, "r²SCAN-D4": 3.5, "ωB97M(2)": 5.9, "CCSD(T)": 6.5}, "spread_across_methods_in_powers_of_ten": 5.4, "in_ωB97M-V": {"set_by": "the products' parting", "ΔH_kJ_per_mol": 104, "log10_of_the_prefactor_of_exp(−ΔH/RT)_per_s": 16.9}}}, "species": [{"species": "WCl5Br", "name": "bromopentachlorotungsten", "formula": "BrCl5W", "spin": "singlet", "starts_relaxed": {"by the learned potential": 16, "by DFT, until clearly higher": 3}, "in_PBE0-D3(BJ)": {"bonds_to_the_centre": [{"ligand": "Cl", "count": 5, "distances_Å": {"W–Cl": 2.283}, "bond_order": 0.94, "relaxed_force_constant_N_per_m": 223, "ligand's_intrinsic_charge_e": -0.23}, {"ligand": "Br", "count": 1, "distances_Å": {"W–Br": 2.439}, "bond_order": 0.98, "relaxed_force_constant_N_per_m": 184, "ligand's_intrinsic_charge_e": -0.17}], "angles_degrees": {"Br–W–Cl": [90, 180], "Cl–W–Cl": [90, 180]}, "centre's_charge_e": {"intrinsic": 1.3, "Bader": 2.55}, "dipole_moment_D": 0.29, "highest_filled_level_eV": -8.76, "orbital_gap_eV": 3.63, "zero_point_energy_kJ_per_mol": 20.1, "entropy_at_298_K_J_per_mol_K": 439, "strongest_harmonic_infrared_bands_[cm⁻¹,km/mol]": [[153, 30], [231, 35], [348, 83], [374, 339], [408, 28]], "atoms_Å": "W 0.000 0.000 0.000; Cl -0.652 -0.157 2.182; Cl 0.653 0.142 -2.183; Cl 0.375 -2.253 -0.044; Cl 2.156 0.339 0.668; Cl -2.154 -0.355 -0.669; Br -0.402 2.405 0.046"}}, {"species": "WCl5", "name": "tungsten pentachloride", "formula": "Cl5W", "spin": "doublet", "⟨S²⟩_in_ωB97M-V": 0.755, "starts_relaxed": {"by the learned potential": 16, "by DFT, until clearly higher": 6}, "in_PBE0-D3(BJ)": {"bonds_to_the_centre": [{"ligand": "Cl", "count": 2, "distances_Å": {"W–Cl": 2.3}, "bond_order": 0.88, "relaxed_force_constant_N_per_m": 226, "ligand's_intrinsic_charge_e": -0.32}, {"ligand": "Cl", "count": 2, "distances_Å": {"W–Cl": 2.233}, "bond_order": 1.04, "relaxed_force_constant_N_per_m": 250, "ligand's_intrinsic_charge_e": -0.21}, {"ligand": "Cl", "count": 1, "distances_Å": {"W–Cl": 2.219}, "bond_order": 1.07, "relaxed_force_constant_N_per_m": 264, "ligand's_intrinsic_charge_e": -0.18}], "angles_degrees": {"Cl–W–Cl": [89, 91, 116, 122, 177]}, "centre's_charge_e": {"intrinsic": 1.24, "Bader": 2.3}, "centre's_intrinsic_spin_population": 0.86, "dipole_moment_D": 0.67, "highest_filled_level_eV": -6.97, "orbital_gap_eV": 2.32, "zero_point_energy_kJ_per_mol": 17.0, "entropy_at_298_K_J_per_mol_K": 407, "strongest_harmonic_infrared_bands_[cm⁻¹,km/mol]": [[120, 22], [369, 156], [397, 149], [417, 9], [426, 81]], "atoms_Å": "W 0.000 0.000 0.000; Cl 0.737 0.326 -2.154; Cl -2.106 0.159 -0.725; Cl -0.787 -0.233 2.148; Cl 1.057 -1.947 0.122; Cl 0.979 1.917 0.596"}}, {"species": "Br", "name": "bromine atom", "formula": "Br", "smiles": "[Br]", "spin": "doublet", "⟨S²⟩_in_ωB97M-V": 0.752}], "notes_on_the_results": {"doubts": ["ωB97M-V's reaction energy is 30 kJ/mol below CCSD(T)'s 161 (both electronic), so the main value is unsure."]}, "run_times": ["search over shapes, conformers and spins, with the learned potential OrbMol-v2, 2 runs (6 to 7 atoms): 15 to 24 s each on 4 vCPUs (AMD EPYC).", "PBE0-D3(BJ) relaxations and vibrations, in the DFT code (7 atoms): 716 s on 8 vCPUs (AMD EPYC).", "single points in four functionals, with PBE0's charges and bond orders, in the DFT code (7 atoms): 276 s on 8 vCPUs (Intel Xeon).", "PBE0-D3(BJ) relaxations and vibrations, in the DFT code, 2 runs (1 to 6 atoms): 7 to 1,772 s each on 4 vCPUs (AMD EPYC, Intel Xeon).", "single points in four functionals, with PBE0's charges and bond orders, in the DFT code, 2 runs (1 to 6 atoms): 12 to 186 s each on 4 vCPUs (AMD EPYC, Intel Xeon).", "PBE0 single points without and with spin–orbit coupling, in the DFT code, 3 runs (2 to 7 atoms): 3 to 89 s each on 4 vCPUs (AMD EPYC).", "CCSD(T) in a triple-zeta basis, and MP2 in a quadruple-zeta one, in the DFT code, 2 runs (6 to 7 atoms): 271 to 639 s each on 16 vCPUs (AMD EPYC).", "CCSD(T) in a triple-zeta basis, and MP2 in a quadruple-zeta one, in the DFT code (1 atoms): 4 s on 4 vCPUs (AMD EPYC).", "PBE0-D3(BJ) single points of the two unrelaxed fragments, in the DFT code (6 atoms): 52 s on 4 vCPUs (AMD EPYC)."]}